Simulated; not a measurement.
{"formula": "ZnMoF6", "space_group": "P-31c", "property": "magnetic ground state among collinear orders", "method": {"name": "r²SCAN+U (U = 2.7 eV on Mo)", "program": "dft", "known_error": "On oxides and halides with a U in our tests, it told rightly whether a magnet has a net moment or is an antiferromagnet in 158 of 184, missed measured ordered moments by 0.3 μB on average, and gave an order to 10 of 11 that really have none. Its competing phases and elements may have used any of our builds. Put on one zero, their energies agreed within 0.13 meV per atom in nine of ten, but about one magnetic run in fifty ended in another state."}, "notes": ["The moments are spins alone, and a site's is that within a sphere whose radius is about 0.4 of its atom's shortest bond. That holds only a third to three quarters of a 4d or 5d ion's spin.", "The gap in r²SCAN+U may be too narrow, but a U on Mo or W can also open a gap in a crystal that is really a metal."], "caution": "Some of these results are doubtful; see the notes after them.", "values": {"magnetic_order": "antiferromagnetic", "kind_of_order_is_decided_in_this_method": false, "net_moment_μB_per_formula_unit": 0.0, "site_moments_μB": {"Mo": [1.13, -1.13]}, "list_of_orders": [{"order": "the ground state's order (spins opposed in none of the Mo–Mo pairs at 4.78 Å and 2/3 at 4.98 Å)", "energy_meV_per_magnetic_atom": -0.4}, {"order": "spins opposed in half of the Mo–Mo pairs at 4.78 Å and 2/3 at 4.98 Å", "energy_meV_per_magnetic_atom": -0.4}, {"order": "spins opposed in all of the Mo–Mo pairs at 4.78 Å and 2/3 at 4.98 Å", "energy_meV_per_magnetic_atom": -0.3}, {"order": "parallel spins", "energy_meV_per_magnetic_atom": 0}]}, "structure": {"cell": {"a": 4.979, "c": 9.565}, "sites": [["Zn", "2c", "1/3", "2/3", 0.25], ["Mo", "2b", 0, 0, 0], ["F", "12i", 0.0235, 0.3269, 0.1237]], "relaxed_in": "r²SCAN+U (U = 2.7 eV on Mo)", "starting_structure": "a calculated one from the Alexandria database"}, "ground_state": {"method": "r²SCAN+U", "program": "dft", "energy_above_hull_meV_per_atom": 6}, "notes_on_the_results": {"notes": ["By their coarse meshes of k-points, the list's energies can be several meV off.", "The lowest orders that were compared lie within 1 meV per magnetic atom of each other, so in this method the crystal would order only below about 10 K, if at all, unless other pairs of spins couple more strongly.", "The crystal lies 6 meV per atom above another structure of this formula, one from the Materials Project in space group R-3.", "The magnetic order is undecided, since the lowest states are too close to rank with confidence. One of them has a net moment of 2.0 μB per formula unit, and the values are for another. Spins are parallel out to 4.78 Å, and opposed in 2/3 of the Mo–Mo pairs at 4.98 Å and in 2/3 at 6.90 Å. The spins form alternating (100) layers, 4.3 Å apart.", "This is the lowest state found from eight collinear starts. The list's distances and energies, per Mo, are from rougher runs with fewer k-points, on the structure relaxed from parallel spins. With the full k-points, and relaxed only where that promised a gain, this state lies 0.4 meV per Mo below parallel spins. Relaxing this order promised next to no gain, so its structure is the one to which the parallel start relaxed. The gap depends on the order: in r²SCAN+U and on the same k-points, another state, with a net moment of 2.0 μB per formula unit, has a gap that is 0.06 eV narrower. In the rougher runs, an opposed order at 0.0 meV per Mo has a gap in r²SCAN+U that is 0.18 eV wider than parallel spins'. The list leaves out further states, from 0.0 up.", "The electrons with a U may settle in several states, and this is the lowest that a search found in this cell."]}}